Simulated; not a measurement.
{"formula": "Rb3Ti3O(PO4)3(P2O7)", "space_group": "Pca2_1", "property": "relaxed structure and ground state", "method": {"name": "r²SCAN", "program": "VASP 6.6.1", "in_general": "The crystal is relaxed with density functional theory in VASP, a plane-wave PAW code, using r²SCAN, a meta-GGA functional, with spin. DFT starts from a learned potential's guess (PET-MAD or PET-OMat) where that lies near the starting structure, and from the starting structure too where the guess goes far. A few collinear magnetic orders are tried wherever a moment survives, and the relaxation keeps the starting symmetry unless such an order lowers it. All this is at 0 K, for perfectly ordered crystals, without zero-point energy, spin–orbit coupling, a Hubbard U or long-range dispersion forces. VASP gives the energies, forces and stresses, and our own optimiser moves the atoms and the cell, with the stress corrected for the finite cutoff."}, "values": {"volume_Å3_per_atom": 13.87, "density_g_per_cm3": 3.38, "formation_energy_eV_per_atom": -2.765, "cohesive_energy_eV_per_atom": 5.65, "band_gap_eV": 3.06, "least_direct_gap_eV": 3.1, "magnetic_order": "none"}, "structure": {"cell": {"a": 18.356, "b": 6.314, "c": 14.84}, "sites": [["Rb", "4a", 0.1486, 0.1323, 0], ["Rb", "4a", 0.1534, 0.1291, 0.5537], ["Rb", "4a", 0.176, 0.1509, 0.2784], ["Ti", "4a", 0.0444, 0.7438, 0.1528], ["Ti", "4a", 0.0514, 0.7442, 0.3897], ["Ti", "4a", 0.1475, 0.7521, 0.7811], ["P", "4a", 0.0025, 0.2456, 0.4203], ["P", "4a", 0.0102, 0.755, 0.6236], ["P", "4a", 0.1023, 0.2544, 0.7775], ["P", "4a", 0.2226, 0.641, 0.1283], ["P", "4a", 0.2269, 0.6438, 0.4373], ["O", "4a", 0.0165, 0.7586, 0.0198], ["O", "4a", 0.0286, 0.7589, 0.5237], ["O", "4a", 0.0358, 0.4405, 0.1468], ["O", "4a", 0.0391, 0.0562, 0.1481], ["O", "4a", 0.0485, 0.4409, 0.3973], ["O", "4a", 0.051, 0.056, 0.3959], ["O", "4a", 0.0536, 0.2519, 0.8611], ["O", "4a", 0.0593, 0.2514, 0.6896], ["O", "4a", 0.0669, 0.7599, 0.8627], ["O", "4a", 0.0704, 0.748, 0.2696], ["O", "4a", 0.0817, 0.7615, 0.6781], ["O", "4a", 0.1478, 0.747, 0.117], ["O", "4a", 0.1507, 0.4525, 0.7798], ["O", "4a", 0.1545, 0.0645, 0.7803], ["O", "4a", 0.1557, 0.755, 0.4123], ["O", "4a", 0.2112, 0.7592, 0.8883], ["O", "4a", 0.2219, 0.4059, 0.1315], ["O", "4a", 0.2276, 0.4091, 0.4316], ["O", "4a", 0.234, 0.7235, 0.5405], ["O", "4a", 0.2358, 0.755, 0.7039]], "relaxed_in": "r²SCAN", "starting_structure": "a measured one from the Crystallography Open Database", "before_relaxation": {"space_group": "Pca2_1", "cell": {"a": 18.281, "b": 6.293, "c": 14.773}, "sites": [["Rb", "4a", 0.1493, 0.1345, 0], ["Rb", "4a", 0.1544, 0.1315, 0.5541], ["Rb", "4a", 0.1751, 0.1556, 0.2783], ["Ti", "4a", 0.0444, 0.7429, 0.1531], ["Ti", "4a", 0.051, 0.7427, 0.3904], ["Ti", "4a", 0.1474, 0.7527, 0.7808], ["P", "4a", 0.0018, 0.246, 0.4208], ["P", "4a", 0.0098, 0.7555, 0.6241], ["P", "4a", 0.1029, 0.2556, 0.7772], ["P", "4a", 0.2228, 0.645, 0.1281], ["P", "4a", 0.2265, 0.6449, 0.4366], ["O", "4a", 0.0163, 0.7577, 0.0199], ["O", "4a", 0.0284, 0.7577, 0.5237], ["O", "4a", 0.0357, 0.4382, 0.1477], ["O", "4a", 0.0393, 0.0532, 0.1478], ["O", "4a", 0.0494, 0.4421, 0.396], ["O", "4a", 0.0506, 0.0568, 0.396], ["O", "4a", 0.054, 0.2557, 0.8624], ["O", "4a", 0.0594, 0.2524, 0.6902], ["O", "4a", 0.0672, 0.7606, 0.862], ["O", "4a", 0.071, 0.748, 0.269], ["O", "4a", 0.0819, 0.7624, 0.6776], ["O", "4a", 0.1481, 0.7482, 0.1167], ["O", "4a", 0.1518, 0.4552, 0.78], ["O", "4a", 0.1548, 0.0643, 0.7798], ["O", "4a", 0.1546, 0.7575, 0.4126], ["O", "4a", 0.2128, 0.7625, 0.887], ["O", "4a", 0.2221, 0.4075, 0.1323], ["O", "4a", 0.2277, 0.4116, 0.4312], ["O", "4a", 0.2347, 0.7253, 0.5399], ["O", "4a", 0.2357, 0.7586, 0.7039]]}}, "measured": ["The calculation began from the structure of COD 2010096 (Duhlev, Acta Crystallographica Section C, 1994, doi:10.1107/S010827019400079X)."], "notes_on_the_results": {"notes": ["Relaxed Rb₃Ti₃O(PO₄)₃(P₂O₇): space group Pca2_1, 124 atoms in the primitive cell, 13.87 Å³ per atom, 3.38 g/cm³", "Neighbours: Rb1 has 11 O at 2.80 to 3.45 Å [1 more O at 3.58 Å]. Rb2 has 10 O at 2.77 to 3.39 Å [2 more O at 3.58 to 3.60 Å]. Rb3 has 11 O at 2.84 to 3.62 Å [2 more O at 3.71 Å]. Ti1, Ti2 and Ti3 have 6 O at 1.80 to 2.04 Å [TiO₆ octahedron, uneven bonds, angles 85 to 95°]. P1, P2, P3, P4 and P5 have 4 O at 1.48 to 1.62 Å. O1, O2, O4 and O15 have 1 P at 1.52 to 1.54 Å, 1 Ti at 1.94 to 2.04 Å (P–O–Ti 144 to 176°) and 2 Rb at 3.02 to 3.40 Å. O3, O9 and O13 have 1 P at 1.53 Å and 1 Ti at 1.89 to 1.92 Å (P–O–Ti 143 to 174°). O5, O11, O16 and O20 have 1 P at 1.53 to 1.54 Å, 1 Ti at 1.92 to 1.98 Å (P–O–Ti 144 to 160°) and 1 Rb at 3.10 to 3.46 Å. O6 has 1 P at 1.54 Å, 1 Ti at 1.97 Å (P–O–Ti 142°) and 2 Rb at 2.94 and 3.04 Å. O7, O8 and O12 have 1 P at 1.53 to 1.54 Å, 1 Ti at 1.97 to 1.98 Å (P–O–Ti 137 to 146°) and 1 Rb at 2.77 to 2.99 Å. O10 has 2 Ti at 1.80 and 1.82 Å (154° apart) and 1 Rb at 3.20 Å. O14 has 1 P at 1.54 Å, 1 Ti at 1.98 Å (P–O–Ti 138°) and 3 Rb (1 at 3.16, 1 at 3.29 and 1 at 3.39 Å). O17 and O18 have 1 P at 1.48 to 1.49 Å and 3 Rb at 2.84 to 3.10 Å. O19 has 2 P at 1.61 and 1.62 Å (135° apart) and 2 Rb at 2.96 and 3.42 Å. The shortest Rb–P distance is 3.48 Å, Ti–Ti 3.52 Å, Rb–Rb 3.72 Å and Rb–Ti 3.81 Å.", "Formation energy: −2.765 eV per atom, from bcc Rb (space group Im-3m), ω-Ti (space group P6/mmm, lower in r²SCAN than its usual form), black P (space group Cmce; measured enthalpies usually start from red P or else from white P, which lies higher) and O₂ molecules.", "Magnetism: no moments survive from a start with parallel spins.", "Band gap (r²SCAN): 3.06 eV, indirect, from Γ to a point near k = (0, 0.33, 0). The least direct gap is 3.10 eV, at Γ. Here k is in the reciprocal axes of the conventional cell."]}, "run_times": {"this_calculation": ["The learned potential PET-MAD, first guess at the structure, which DFT may not use (124 atoms): 45 s on 4 vCPUs (AMD EPYC).", "VASP, r²SCAN single point, 2 runs (124 atoms): 3.8 h (12 k-points) and 5.8 h (4 k-points, spin-polarised, light settings) on 16 vCPUs (AMD EPYC).", "The learned potential PET-OMat, finite-difference Hessian to precondition DFT's relaxation (124 atoms): 53 s on 4 vCPUs (AMD EPYC).", "VASP, r²SCAN relaxation (124 atoms, 4 k-points, 4 steps): 3.8 h on 32 vCPUs (AMD EPYC).", "VASP, r²SCAN single point with band energies, unfinished (124 atoms, 6 k-points): 6.0 h on 16 vCPUs (AMD EPYC).", "VASP, r²SCAN single point with band energies (124 atoms, 12 k-points, bands at 36 k-points): 5.9 h on 32 vCPUs (AMD EPYC).", "Together these used 558 vCPU-hours."]}}